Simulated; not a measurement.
{"formula": "Fr3CrH6", "space_group": "Fm-3m", "property": "relaxed structure and formation energy", "method": {"name": "r²SCAN", "program": "dft", "known_error": "On compounds other than oxides and halides in our tests, it missed measured formation enthalpies by 0.06 eV per atom and volumes by 1.6% on average."}, "notes": ["DFT took every step of the relaxation. No distortion of lower symmetry was looked for, except any that an order of spins or orbitals brings, so the crystal may be unstable against one.", "The values with spin–orbit coupling rest on a further run, with no atom moved and the spins started along c. All the others leave it out.", "The hull is built from a list of measured and predicted phases of these elements, in the same method. Most of those were relaxed by a learned potential and then loosely by DFT, which in a few left the potential's cell as it was.", "The formation energy leaves out zero-point energy, which matters with so much hydrogen.", "A label such as Fr1 counts that element's sites, in the structure's order.", "Our list of phases has no other structure of this formula, so none was compared.", "Nearly all the compounds of Fr from which the hull is built are copies of like elements' compounds, so a missing competing phase is likelier than usual.", "Francium has no stable isotope, so this crystal is radioactive.", "Its gap is called direct or indirect in the zone of the magnetic cell, which is twice as large as the crystal's primitive cell and folds its bands.", "r²SCAN can choose the wrong magnetic order, or give one to a crystal that really has none."], "caution": "Some of these results are doubtful; see the notes after them.", "values": {"formation_energy_eV_per_atom": -0.234, "energy_above_hull_meV_per_atom": 0, "band_gap_eV": 2.77, "gap_is_direct": false, "least_direct_gap_eV": 2.79, "density_g_per_cm3": 5.79, "volume_Å3_per_atom": 20.87, "magnetic_order": "antiferromagnetic", "kind_of_order_is_decided_in_this_method": true, "net_moment_μB_per_formula_unit": 0.0, "formation_energy_with_spin_orbit_eV_per_atom": -0.237, "band_gap_with_spin_orbit_eV": 2.77, "dimensions_of_bonding": 3, "is_polar": false, "nearest_neighbours_Å": {"Cr–H": 1.75, "Fr–H": 2.95}, "neighbours": {"Fr1": "6 H at 2.95 Å [FrH₆ octahedron]", "Fr2": "12 H at 3.38 Å", "Cr": "6 H at 1.75 Å [CrH₆ octahedron]", "H": "1 Cr at 1.75 Å and 5 Fr (1 at 2.95 and 4 at 3.38 Å)"}, "lowest_mixture_of_other_formulas": [{"formula": "FrH", "space_group": "Fm-3m", "share_of_atoms": 0.6, "formation_energy_eV_per_atom": -0.188, "structure_is_by_analogy": true}, {"formula": "CrH2", "space_group": "I4/mmm", "share_of_atoms": 0.3, "formation_energy_eV_per_atom": -0.004, "structure_is_from": "the Materials Project"}, {"formula": "H2", "share_of_atoms": 0.1}], "energy_above_that_mixture_meV_per_atom": -120}, "structure": {"cell": {"a": 9.416}, "sites": [["Fr", "4a", 0, 0, 0], ["Fr", "8c", 0.25, 0.25, 0.25], ["Cr", "4b", 0.5, 0.5, 0.5], ["H", "24e", 0.3136, 0, 0]], "relaxed_in": "r²SCAN", "before_relaxation": {"source": "a guess, made by putting other elements into another crystal's structure, with its cell estimated from like compounds, by learned potentials and a fit to DFT's volumes", "space_group": "Fm-3m", "cell": {"a": 9.36}, "sites": [["Fr", "4a", 0, 0, 0], ["Fr", "8c", 0.25, 0.25, 0.25], ["Cr", "4b", 0.5, 0.5, 0.5], ["H", "24e", 0.3113, 0, 0]]}}, "notes_on_the_results": {"notes": ["The formation energy is relative to bcc Fr (a calculated form, as the solid has never been made), antiferromagnetic bcc Cr and H₂ molecules.", "The relaxed crystal is itself among the listed phases, one built by analogy with a form of Cs₃CrH₆.", "Without a U, the gap in r²SCAN of a compound with moments on an open d shell can be several times too narrow."]}, "run_times": {"relaxation_and_ground_state": ["r²SCAN single point, 7 runs: from 2 s (10 atoms, 3×3×3 k-mesh, light settings) to 15 s (10 atoms, 6×6×6 k-mesh, spin-polarised) on 4 vCPUs (AMD EPYC), summing to 60 s.", "r²SCAN single point (20 atoms, 108 k-points, spin-polarised): 22 s on 16 vCPUs (Intel Xeon).", "r²SCAN relaxation (10 atoms, 4×4×4 k-mesh, spin-polarised, 4 steps): 16 s on 4 vCPUs (AMD EPYC).", "r²SCAN single point with band energies, 4 runs (20 atoms, spin-polarised): from 9 s (25 k-points, bands at 9 k-points) to 37 s (108 k-points, bands at 40 k-points) on 16 vCPUs, summing to 94 s.", "r²SCAN+SOC single point with band energies (20 atoms, 25 k-points, bands at 9 k-points): 2.4 min on 16 vCPUs (Intel Xeon).", "Together these used 74 vCPU-minutes."]}}